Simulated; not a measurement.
{"formula": "Cs2AgFe3F12", "space_group": "P-1", "property": "effective masses", "method": {"name": "r²SCAN+U without spin–orbit coupling or phonons, as the bare bands' conductivity masses, averaged over each edge's carriers at 300 K", "program": "The DFT code and BoltzTraP2 26.3.1"}, "notes": ["A carrier's mass is the harmonic mean over directions.", "The distance to the next band is the least at one k-point, among the states within 0.1 eV of the edge.", "A density-of-states mass is that of one band with both spins which would hold as many carriers.", "The moments are held in their order, which a real crystal may have lost at 300 K. Another order, even of nearly the same energy, can halve or double a heavy mass.", "Values are capped at 50 mₑ. A heavier mass is only rough, and the interpolation's noise can make it far too light.", "These masses can depend strongly on the U, and with the same U two codes differed by a quarter in one of our tests. Real carriers in such a crystal may hop as small polarons, which are left out.", "Coordinates of k are in the reciprocal axes of the conventional cell.", "The remaining notes are on the crystal's structure and ground state.", "In our tests on five chlorides and bromides, the gap in r²SCAN with a U was up to 1.5 eV too narrow. We have tested no fluoride, whose gap may be several eV too narrow.", "r²SCAN+U can choose the wrong magnetic order, or give one to a crystal that really has none."], "caution": "Some of these results are doubtful; see the notes after them.", "values": {"electron_mass_mₑ": 9.3, "electron_masses_by_direction_mₑ": {"along c": 3.5, "at 18° from the normal to the ac plane": 28, "normal to the bc plane": "over 50"}, "electron_density_of_states_mass_mₑ": 7.9, "effective_density_of_conduction_states_at_300_K_per_cm3": 5.5e+20, "conduction_bottom_at": "zone-boundary point k = (0.5, −0.5, 0)", "distance_to_the_next_conduction_band_of_its_spin_eV": 0.09, "distance_to_the_conduction_bottom_of_the_other_spin_eV": 0.18, "hole_mass_mₑ": 18, "hole_masses_by_direction_mₑ": {"at 9° from [11−1]": 7.4, "at 10° from [1−1−1]": 37, "at 19° from [101]": "over 50"}, "hole_density_of_states_mass_mₑ": 15, "effective_density_of_valence_states_at_300_K_per_cm3": 1.4e+21, "valence_top_at": "zone-boundary point k = (0.5, −0.5, 0)", "distance_to_the_next_valence_band_of_its_spin_eV": 0.02, "distance_to_the_valence_top_of_the_other_spin_eV": 0.0}, "structure": {"cell": {"a": 7.347, "b": 7.465, "c": 7.482, "alpha": 60.21, "beta": 61.28, "gamma": 89.79}, "sites": [["Cs", "2i", 0.1437, 0.3653, 0.2601], ["Ag", "1a", 0, 0, 0], ["Fe", "1d", 0.5, 0, 0], ["Fe", "1f", 0.5, 0, 0.5], ["Fe", "1h", 0.5, 0.5, 0.5], ["F", "2i", 0.1955, 0.3827, 0.6661], ["F", "2i", 0.1954, 0.9059, 0.2131], ["F", "2i", 0.1974, 0.9586, 0.6521], ["F", "2i", 0.4453, 0.6948, 0.6109], ["F", "2i", 0.4666, 0.8987, 0.8156], ["F", "2i", 0.4862, 0.291, 0.8024]], "relaxed_in": "r²SCAN+U (U = 2.5 eV on Fe)", "starting_structure": "a guess, made by putting other elements into another crystal's structure, and relaxing or resizing it with learned potentials"}, "ground_state": {"method": "r²SCAN+U", "program": "dft", "energy_above_hull_meV_per_atom": 0, "magnetic_order": "ferrimagnetic", "kind_of_order_is_decided_in_this_method": false}, "notes_on_the_results": {"notes": ["Electrons, whose edge lies at the zone-boundary point k = (0.5, −0.5, 0): 3.49 mₑ along c, 28.0 at 18° from the normal to the ac plane and over 7000 normal to the bc plane, with a harmonic mean of 9.30. Their density-of-states mass, that of one band with both spins which would hold as many carriers as all their valleys do, is 7.87 mₑ. At the edge's own wavevector, the next band of its spin lies 0.15 eV higher. Among the states within 0.1 eV of the edge, that vertical distance falls to about 0.09 eV. The other spin's edge lies about 0.18 eV higher.", "Holes, whose edge lies at the zone-boundary point k = (0.5, −0.5, 0): 7.40 mₑ at 9° from [11−1], 37.3 at 10° from [1−1−1] and 160 at 19° from [101], with a harmonic mean of 17.8. Their density-of-states mass, that of one band with both spins which would hold as many carriers as all their valleys do, is 14.5 mₑ. At the edge's own wavevector, the next band of its spin lies 0.10 eV lower. Among the states within 0.1 eV of the edge, that vertical distance falls to about 0.02 eV. The other spin's edge lies at about the same level.", "The gap of these bands, 1.64 eV, is well under HSE06's, 3.01, but HSE06 can overstate the gaps of such compounds, so either may be the nearer.", "The remaining notes are on the crystal's structure and ground state.", "The crystal's relaxation began in space group R-3m with 18 atoms in the primitive cell, and didn't keep that symmetry.", "The magnetic order is undecided, since the lowest states are too close to rank with confidence.", "The gap depends on the order: in r²SCAN+U and on the same k-points, another state, with opposed spins and no net moment, has a gap that is 0.09 eV wider."], "on_the_method": {"known_error": "We have no test on magnets or on bands as narrow as its electrons' and holes', whose masses depend strongly on the functional and the U, and whose real carriers often hop as small polarons."}}, "run_times": {"this_property": ["r²SCAN+U single point with band energies, 4 runs (18 atoms, 5×5×5 k-mesh, spin-polarised): from 42 s (bands at 320 k-points) to 1.8 min (bands at 303 k-points) on 16 vCPUs, summing to 4.3 min.", "BoltzTraP2, band interpolation and Boltzmann transport (18 atoms, 13 bands, 379 irreducible k-points): 9 s on 4 vCPUs (AMD EPYC).", "Together these used 70 vCPU-minutes."]}}